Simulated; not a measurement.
{"series": "Guests making the same hops into vacancies of amorphous Hf₄₁Si₁₁N₄₈, in which only the guest changes", "guest": "Li", "host": "amorphous Hf₄₁Si₁₁N₄₈", "what": "One Li atom on a site of Hf, hopping into a vacancy of that site's element beside it. A real glass needn't diffuse by vacancies, which can close up, above all when it's warm.", "method": "Plane-wave PAW DFT in our DFT code, in neutral cells at the host's own lattice, with a Gaussian smearing of 0.1 eV and no vibrational terms. r²SCAN relaxed the atoms to about 0.025 eV/Å, and ran climbing-image elastic bands to 0.06, at the one k-point (¼, ¼, ¼) and without the program's default test that a top has only one unstable direction. Its energies are single points with a search for lower electronic states, on a shifted 2×2×2 mesh, with a smooth cutoff centred on 510 eV, and are extrapolated to no smearing. PBEsol and RPBE have the same structures, scaled to the host's volume in that functional, with no relaxation or search of their own, so a very low barrier can come out negative. They start from r²SCAN's state, or for a foreign guest from V to Ni afresh, with a moment on it.", "search": "The learned potential PET-MAD-S 1.6 tried 24 random vacancies, each with up to three of its nearest like atoms. 21 stayed open at both ends of a hop with a barrier, and each took its easiest such hop. r²SCAN ran 12 of them for the host's own atom, and these are among those that it confirmed. So they aren't a fair sample of all its sites, and probably favour that atom over a guest. A guest starts from that atom's band. The potential also relaxed three bowed paths for it, and r²SCAN ran the lowest that went another way, if that was about as low. Other neighbours' hops, and the vacancy's way back round the guest, weren't tried.", "definitions": "The substitution energy is that of exchanging a host atom for the guest, with both elements as reservoirs. It and the binding count from any lower state to which the host relaxed once its atom was put back (host_settled_by_eV). A vacancy's formation energy is against its own element too. The binding is positive where the guest makes the vacancy cheaper to form. The barrier is the path's top over its start. The activation over the host's own atom is the guest's barrier, less that atom's on the same hop and less the binding. An element's reference is its crystal, relaxed in each functional: body-centred cubic Li; hexagonal close-packed Hf. A rate is (kT/h) exp(−barrier/kT), with that prefactor assumed, for a guest that is already at the start. It ignores the hop back, and so is no rate of diffusion. Neighbours lie within 0.45 Å of the sum of the two covalent radii. Charges and volumes are Bader's, and are null where the program warned of unstable basins at or beside the guest, and for Be, whose charges proved erratic. Moments are Hirshfeld's, and in a host that is otherwise no magnet a small one on the cell alone may be an artefact. atoms_near lists those within 3.6 Å of the guest, by their x, y and z from it in Å. band is at the one k-point, and gives each image's distance of the guest from its start in Å, and its energy in eV. Of the other bands, an unfinished one was usually stopped as too high, so its top is no saddle, and one to no well ends under 0.05 eV below its top. band's_warnings are the program's own codes. estimated_change_at_a_relaxed_volume_eV comes from the pressures and the bulk modulus, and isn't included in any value.", "lab_check": "This sort of host hasn't been checked. In metallic glasses, changes between guests in the main method's mean activation over the host's own atom missed those in measured activation energies of diffusion by 105% of their size.", "known_errors": "Sites differ, and one guest's barriers in one host scatter by a median 60% of their mean. A missed path leaves a barrier too high. Twice as many bowed paths from another seed moved 48 barriers by a mean of 0.000 eV (0.0% of their mean size). Going from the one k-point to the mesh moved 1309 barriers of voids and vacancies by a mean of 0.05 eV (5% of their mean size), and a 3×3×3 mesh then moved 16 voids' barriers by a mean of 0.02 eV (1% of their mean size). VASP's r²SCAN, on the same structures, differed from 23 barriers by a mean of 0.005 eV (0.5% of their mean size). The test of a top's order left 13 voids' barriers unchanged, 12 of them in metallic glasses. Three more, in trial cells of nitrides, gave no comparison, as the repeat found a lower start. No larger cell was tried.", "the_host": {"cells": "3 periodic cells with no surface, chosen from four or five for a low energy and no strong Bragg peak, though so small a cell can be partly ordered or demixed. Learned potentials quenched them from the melt (NEP89, under 1 GPa, at about 600 K/ps; PET-MAD-S 1.6 at about 300 K/ps), with springs to keep hot anions from pairing. The learned PET-MAD-S 1.6 annealed each briefly and kept whichever of 430 or more local disturbances, swaps of unlike atoms among them, lowered it, and r²SCAN relaxed it to about zero stress. Such a glass can still settle further, and a deposited film can be more porous, less pure or crystalline.", "atoms_in_a_cell": {"Hf": 46, "N": 54, "Si": 12}, "in_r²SCAN_without_spin": {"density_g_cm3": 9.89, "one_cell's_rough_bulk_modulus_GPa": 170, "states_at_the_Fermi_level_per_eV_and_atom": 0.15, "mean_Bader_charges_e": {"Hf": 2.19, "N": -1.85, "Si": -0.09}}}, "over_the_hops": {"on_Hf_sites": {"substitution_energy_eV": {"count": 4, "mean": {"r²SCAN": 1.35, "PBEsol": 1.6, "RPBE": 1.11}, "r²SCAN's_range": [0.94, 1.62], "r²SCAN's_standard_error": 0.14, "methods'_agreement_beyond_0.05_eV": {"on_each_member's_sign": {"agree": 4, "disagree": 0}, "on_each_pair's_order": {"agree": 5, "disagree": 0, "too_close_to_tell": 1}}}, "binding_to_the_vacancy_eV": {"count": 3, "mean": {"r²SCAN": -0.69, "PBEsol": -0.7, "RPBE": -0.63}, "r²SCAN's_range": [-1.52, 0.49], "r²SCAN's_standard_error": 0.61, "methods'_agreement_beyond_0.05_eV": {"on_each_member's_sign": {"agree": 3, "disagree": 0}, "on_each_pair's_order": {"agree": 3, "disagree": 0}}}, "barrier_eV": {"count": 3, "mean": {"r²SCAN": 0.21, "PBEsol": 0.2, "RPBE": 0.2}, "r²SCAN's_range": [0.08, 0.36], "r²SCAN's_standard_error": 0.08, "methods'_agreement_beyond_0.05_eV": {"on_each_member's_sign": {"agree": 3, "disagree": 0}, "on_each_pair's_order": {"agree": 3, "disagree": 0}}}, "activation_over_the_host's_own_atom_eV": {"count": 3, "mean": {"r²SCAN": -1.11, "PBEsol": -1.07, "RPBE": -0.99}, "r²SCAN's_range": [-1.48, -0.71], "r²SCAN's_standard_error": 0.22, "methods'_agreement_beyond_0.05_eV": {"on_each_member's_sign": {"agree": 3, "disagree": 0}, "on_each_pair's_order": {"agree": 3, "disagree": 0}}}}}, "hops": [{"hop": 1, "cell": 1, "between_sites_of": "Hf", "no_barrier": "From both sites the guest relaxed to within 1 Å of one place, so it makes no hop between them.", "no_binding": "The guest's places with and without the vacancy are 1.8 Å apart, so the difference between two sites would count as binding.", "doubts": ["At the start, the guest lies over 1 Å from its place in the hop of the host's own atom."], "substitution_energy_eV": {"r²SCAN": 1.62, "PBEsol": 1.95, "RPBE": 1.4}, "barrier_of_the_host's_own_atom_eV": {"r²SCAN": 1.19, "PBEsol": 1.19, "RPBE": 1.15}, "vacancy's_formation_energy_with_no_guest_eV": {"r²SCAN": 2.81, "PBEsol": 3.36, "RPBE": 2.31}, "in_r²SCAN": {"with_no_vacancy": {"distance_from_the_site_Å": 0.4, "neighbours": {"Hf": {"count": 6, "shortest_Å": 2.89, "mean_Å": 3.1}, "N": {"count": 3, "shortest_Å": 2.06, "mean_Å": 2.15}, "Si": {"count": 1, "shortest_Å": 2.59, "mean_Å": 2.59}}, "charge_e": 0.88, "volume_Å³": 3.2, "moment_μB": 0.0}, "at_the_start": {"neighbours": {"Hf": {"count": 5, "shortest_Å": 3.13, "mean_Å": 3.27}, "N": {"count": 4, "shortest_Å": 1.98, "mean_Å": 2.17}, "Si": {"count": 1, "shortest_Å": 2.76, "mean_Å": 2.76}}, "charge_e": 0.9, "volume_Å³": 3.6, "moment_μB": 0.0, "cell's_moment_μB": 0.5, "atoms_near": "N 0.17 -1.96 -0.20; N -0.39 2.04 0.62; N -1.68 0.64 -1.38; N 2.12 -0.17 0.81; Si -1.77 2.07 -0.45; Hf 2.19 -2.20 0.45; N 0.97 2.13 -2.10; N -0.20 -1.11 2.96; Hf 1.62 0.02 2.82; Si -0.55 -3.09 0.90; Hf 1.09 3.09 -0.32; Hf -0.58 0.93 -3.11; Hf -0.65 -2.73 -1.89; N 1.98 -0.53 -2.77"}}}, {"hop": 2, "cell": 1, "between_sites_of": "Hf", "barrier_eV": {"r²SCAN": 0.36, "PBEsol": 0.32, "RPBE": 0.37}, "end_over_start_eV": {"r²SCAN": -0.25, "PBEsol": -0.29, "RPBE": -0.23}, "substitution_energy_eV": {"r²SCAN": 0.94, "PBEsol": 1.19, "RPBE": 0.81}, "binding_to_the_vacancy_eV": {"r²SCAN": 0.49, "PBEsol": 0.32, "RPBE": 0.43}, "activation_over_the_host's_own_atom_eV": {"r²SCAN": -1.48, "PBEsol": -1.34, "RPBE": -1.43}, "barrier_of_the_host's_own_atom_eV": {"r²SCAN": 1.35, "PBEsol": 1.35, "RPBE": 1.36}, "vacancy's_formation_energy_with_no_guest_eV": {"r²SCAN": 2.23, "PBEsol": 2.63, "RPBE": 1.91}, "log10_of_the_hop's_rate_per_s": {"100 °C": {"r²SCAN": 8.0, "PBEsol": 8.5, "RPBE": 7.9, "spread": 0.6}, "400 °C": {"r²SCAN": 10.4, "PBEsol": 10.7, "RPBE": 10.4, "spread": 0.3}}, "in_r²SCAN": {"with_no_vacancy": {"distance_from_the_site_Å": 0.1, "neighbours": {"Hf": {"count": 8, "shortest_Å": 2.96, "mean_Å": 3.19}, "N": {"count": 2, "shortest_Å": 2.09, "mean_Å": 2.26}, "Si": {"count": 1, "shortest_Å": 2.78, "mean_Å": 2.78}}, "charge_e": 0.88, "volume_Å³": 3.6, "moment_μB": 0.0}, "at_the_start": {"neighbours": {"Hf": {"count": 8, "shortest_Å": 3.01, "mean_Å": 3.19}, "N": {"count": 1, "shortest_Å": 2.09, "mean_Å": 2.09}, "Si": {"count": 1, "shortest_Å": 2.72, "mean_Å": 2.72}}, "charge_e": 0.88, "volume_Å³": 3.8, "moment_μB": 0.0, "atoms_near": "N -1.25 0.94 -1.38; N -2.25 -0.95 0.44; N 1.32 1.93 -0.84; Si 1.22 -1.56 -1.87; N 2.65 -0.22 0.81; Hf 0.05 0.56 -2.96; Hf -2.82 1.09 0.13; Si -1.15 2.02 1.95; Hf -2.32 -1.27 -1.61; Hf -0.60 2.98 -0.65; Hf 2.28 1.91 1.23; Hf 2.44 -2.20 0.35; Hf 2.92 0.60 -1.56; Hf -1.98 -0.91 2.62"}, "at_the_top": {"neighbours": {"Hf": {"count": 3, "shortest_Å": 2.9, "mean_Å": 2.96}, "N": {"count": 1, "shortest_Å": 2.18, "mean_Å": 2.18}}, "charge_e": 0.89, "volume_Å³": 4.2, "moment_μB": 0.0, "atoms_near": "N 2.16 0.18 -0.25; N -0.58 -0.82 2.35; N -2.68 -0.54 -0.57; Hf 2.10 -1.84 -0.78; Si -1.46 2.41 0.88; Hf -2.46 -0.54 1.58; Hf 1.84 2.37 0.12; Si 0.78 -1.13 -2.91; N 0.89 2.36 -2.01; N 1.58 -2.57 1.22; N -1.72 1.38 -2.45"}, "moving_most_across_the_top": "the guest", "at_the_end": {"neighbours": {"Hf": {"count": 6, "shortest_Å": 2.86, "mean_Å": 3.18}, "N": {"count": 3, "shortest_Å": 2.0, "mean_Å": 2.08}, "Si": {"count": 1, "shortest_Å": 2.74, "mean_Å": 2.74}}, "charge_e": 0.88, "volume_Å³": 3.5, "moment_μB": 0.0}, "jump_Å": 2.87, "neighbours_left_behind": 7, "other_atoms_that_moved_over_1_Å": [], "band": [[0.0, 0.0], [0.3, 0.06], [0.9, 0.32], [1.2, 0.36], [1.6, 0.28], [2.1, 0.09], [2.5, -0.11], [2.8, -0.23], [3.0, -0.24], [2.9, -0.23], [2.9, -0.27]], "moved_with_spin": false, "rise_in_the_cell's_pressure_from_start_to_top_GPa": -0.11, "estimated_change_at_a_relaxed_volume_eV": {"barrier": 0.0}}}, {"hop": 3, "cell": 2, "between_sites_of": "Hf", "barrier_eV": {"r²SCAN": 0.18, "PBEsol": 0.2, "RPBE": 0.16}, "end_over_start_eV": {"r²SCAN": -0.3, "PBEsol": -0.34, "RPBE": -0.21}, "substitution_energy_eV": {"r²SCAN": 1.44, "PBEsol": 1.69, "RPBE": 1.14}, "binding_to_the_vacancy_eV": {"r²SCAN": -1.52, "PBEsol": -1.29, "RPBE": -1.47}, "activation_over_the_host's_own_atom_eV": {"r²SCAN": -1.15, "PBEsol": -1.24, "RPBE": -0.91}, "barrier_of_the_host's_own_atom_eV": {"r²SCAN": 2.84, "PBEsol": 2.73, "RPBE": 2.54}, "log10_of_the_hop's_rate_per_s": {"100 °C": {"r²SCAN": 10.5, "PBEsol": 10.2, "RPBE": 10.8, "spread": 0.6}, "400 °C": {"r²SCAN": 11.8, "PBEsol": 11.6, "RPBE": 12.0, "spread": 0.4}}, "in_r²SCAN": {"with_no_vacancy": {"distance_from_the_site_Å": 0.3, "neighbours": {"Hf": {"count": 5, "shortest_Å": 3.14, "mean_Å": 3.24}, "N": {"count": 2, "shortest_Å": 2.01, "mean_Å": 2.09}, "Si": {"count": 1, "shortest_Å": 2.75, "mean_Å": 2.75}}, "charge_e": 0.89, "volume_Å³": 3.6, "moment_μB": 0.0}, "at_the_start": {"neighbours": {"Hf": {"count": 3, "shortest_Å": 3.13, "mean_Å": 3.14}, "N": {"count": 2, "shortest_Å": 1.97, "mean_Å": 1.97}, "Si": {"count": 1, "shortest_Å": 2.7, "mean_Å": 2.7}}, "charge_e": 0.89, "volume_Å³": 3.7, "moment_μB": 0.0, "atoms_near": "N -1.88 0.53 0.24; N 0.65 -1.82 0.41; Si 1.29 1.87 1.45; N 2.36 -0.37 -1.68; Si 0.29 0.23 3.00; Hf -2.90 -1.17 0.02; Hf -2.10 1.01 2.09; Hf 2.59 -1.81 -0.12; N -1.89 -2.29 -1.38; N 0.69 2.35 -2.37; Hf -0.08 -3.41 -0.72; Hf 1.37 0.68 -3.19; Si -1.68 -1.44 2.83"}, "at_the_top": {"neighbours": {"Hf": {"count": 4, "shortest_Å": 3.05, "mean_Å": 3.19}, "N": {"count": 2, "shortest_Å": 1.9, "mean_Å": 1.98}, "Si": {"count": 1, "shortest_Å": 2.75, "mean_Å": 2.75}}, "charge_e": 0.89, "volume_Å³": 3.8, "moment_μB": 0.0, "atoms_near": "N -1.71 -0.26 0.79; N 0.78 1.17 -1.51; Si 1.62 1.01 1.98; N 0.93 -2.69 0.97; Hf 1.79 2.43 -0.44; Hf 1.69 -0.17 -2.64; N 2.71 -1.25 -1.17; Hf -1.83 0.13 2.67; Hf -2.58 -2.04 0.57"}, "moving_most_across_the_top": "the guest", "at_the_end": {"neighbours": {"Hf": {"count": 6, "shortest_Å": 3.12, "mean_Å": 3.27}, "N": {"count": 3, "shortest_Å": 2.01, "mean_Å": 2.11}}, "charge_e": 0.9, "volume_Å³": 3.6, "moment_μB": 0.0}, "jump_Å": 3.22, "neighbours_left_behind": 4, "other_atoms_that_moved_over_1_Å": [], "band": [[0.0, 0.0], [0.2, 0.08], [0.7, 0.15], [1.1, 0.16], [1.3, 0.16], [2.0, 0.03], [2.5, -0.15], [2.9, -0.22], [3.2, -0.31]], "other_bands'_tops_eV": ["0.17"], "moved_with_spin": false, "rise_in_the_cell's_pressure_from_start_to_top_GPa": -0.19, "estimated_change_at_a_relaxed_volume_eV": {"barrier": 0.02}}}, {"hop": 4, "cell": 3, "between_sites_of": "Hf", "barrier_eV": {"r²SCAN": 0.08, "PBEsol": 0.07, "RPBE": 0.06}, "end_over_start_eV": {"r²SCAN": -0.07, "PBEsol": 0.07, "RPBE": -0.02}, "substitution_energy_eV": {"r²SCAN": 1.4, "PBEsol": 1.58, "RPBE": 1.11}, "binding_to_the_vacancy_eV": {"r²SCAN": -1.05, "PBEsol": -1.13, "RPBE": -0.85}, "activation_over_the_host's_own_atom_eV": {"r²SCAN": -0.71, "PBEsol": -0.62, "RPBE": -0.63}, "barrier_of_the_host's_own_atom_eV": {"r²SCAN": 1.84, "PBEsol": 1.82, "RPBE": 1.55}, "vacancy's_formation_energy_with_no_guest_eV": {"r²SCAN": 2.15, "PBEsol": 2.54, "RPBE": 1.77}, "log10_of_the_hop's_rate_per_s": {"100 °C": {"r²SCAN": 11.8, "PBEsol": 11.9, "RPBE": 12.0, "spread": 0.2}, "400 °C": {"r²SCAN": 12.5, "PBEsol": 12.6, "RPBE": 12.7, "spread": 0.2}}, "host_settled_by_eV": {"r²SCAN": 0.12}, "in_r²SCAN": {"with_no_vacancy": {"distance_from_the_site_Å": 0.3, "neighbours": {"Hf": {"count": 10, "shortest_Å": 2.96, "mean_Å": 3.18}, "N": {"count": 4, "shortest_Å": 1.96, "mean_Å": 2.19}}, "charge_e": 0.89, "volume_Å³": 3.2, "moment_μB": 0.0, "cell's_moment_μB": 0.4}, "at_the_start": {"neighbours": {"Hf": {"count": 7, "shortest_Å": 2.91, "mean_Å": 3.15}, "N": {"count": 3, "shortest_Å": 2.06, "mean_Å": 2.16}}, "charge_e": 0.9, "volume_Å³": 3.4, "moment_μB": 0.0, "atoms_near": "N 1.03 -1.64 -0.69; N 0.50 1.02 -1.84; N -2.11 0.78 -0.27; N 2.19 -0.03 1.47; N -0.40 -1.30 2.38; N 0.19 2.05 1.89; N -1.63 -2.33 -0.27; Hf 2.13 -0.34 -1.96; Hf -1.59 1.10 -2.36; Hf 0.82 0.36 2.93; Hf -1.70 2.33 1.18; Hf 2.39 -1.92 0.77; Hf -3.10 -1.00 -0.61; Hf -0.06 -3.08 -1.54"}, "at_the_top": {"neighbours": {"Hf": {"count": 6, "shortest_Å": 2.8, "mean_Å": 3.11}, "N": {"count": 3, "shortest_Å": 2.05, "mean_Å": 2.08}}, "charge_e": 0.89, "volume_Å³": 3.5, "moment_μB": 0.0, "atoms_near": "N -0.09 0.24 -2.03; N -0.47 1.18 1.65; N 1.52 -0.81 1.22; N 0.40 -2.48 -0.94; Hf 0.19 -0.51 2.75; N -2.83 0.01 -0.49; Hf 1.49 -1.18 -2.18; Hf -2.38 1.50 0.98; N -1.02 -2.17 2.22; Hf 1.72 -2.73 0.54; Hf -2.20 0.27 -2.52; Hf 1.12 1.80 -2.62"}, "moving_most_across_the_top": "the guest", "at_the_end": {"neighbours": {"Hf": {"count": 5, "shortest_Å": 2.93, "mean_Å": 3.18}, "N": {"count": 3, "shortest_Å": 1.97, "mean_Å": 2.11}, "Si": {"count": 1, "shortest_Å": 2.78, "mean_Å": 2.78}}, "charge_e": 0.89, "volume_Å³": 3.5, "moment_μB": 0.0, "cell's_moment_μB": 0.8}, "jump_Å": 2.87, "neighbours_left_behind": 8, "other_atoms_that_moved_over_1_Å": [], "band": [[0.0, 0.0], [0.5, 0.04], [1.1, 0.08], [1.4, 0.06], [2.0, 0.0], [2.1, 0.03], [2.5, 0.0], [2.9, -0.03]], "moved_with_spin": false, "rise_in_the_cell's_pressure_from_start_to_top_GPa": 0.11, "estimated_change_at_a_relaxed_volume_eV": {"barrier": 0.0}}}], "run_times": ["r²SCAN relaxations and elastic bands in our DFT code, for a hop into a vacancy, 3 runs (111 atoms): 30 to 61 s each on one H200.", "searches for lower electronic states, and single points in r²SCAN, PBEsol and RPBE, in our DFT code, 4 runs (111 atoms): 88 to 155 s each on one H200.", "a search for paths on the learned potential PET-MAD-S 1.6, 4 runs (111 atoms): 87 to 571 s each on 4 vCPUs (AMD EPYC, Intel Xeon).", "r²SCAN relaxations and elastic bands in our DFT code, for a hop into a vacancy, 5 runs (111 atoms): 19 to 57 s each on one H100.", "searches for lower electronic states, and single points in r²SCAN, PBEsol and RPBE, in our DFT code, 12 runs (111 to 112 atoms): 39 to 143 s each on one H100.", "r²SCAN relaxations in our DFT code, of a guest on the host's site, 4 runs (112 atoms): 237 to 357 s each on 8 vCPUs (AMD EPYC 9755).", "r²SCAN relaxation of an element's crystal in our DFT code, 2 runs (1 to 2 atoms): 8 to 15 s each on 8 vCPUs (AMD EPYC).", "PBEsol relaxation of an element's crystal in our DFT code, 2 runs (1 to 2 atoms): 7 to 10 s each on 8 vCPUs (AMD EPYC).", "RPBE relaxation of an element's crystal in our DFT code, 2 runs (1 to 2 atoms): 6 to 11 s each on 8 vCPUs (AMD EPYC)."]}